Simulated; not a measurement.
{"material": "amorphous SiO₂/largely crystalline HfO₂ with an oxide layer of 75% Pa and 25% Ga", "family": "dipole layers between amorphous silica and largely crystalline hafnia", "design": {"dopant": "Pa", "codopant": "Ga", "share": 25}, "added_cations_1e14_per_cm2": {"Ga": 1.81, "Pa": 5.44}, "method": "Learned potentials made this structure. NEP89 quenched the two films, and PET-MAD relaxed them, and then, with every mass set to 25 u, melted the middle of the stack at 5000 K, held it at 3200 K for 4.5 ps, cooled it to 1400 K in 9 ps and then to 100 K, and relaxed it. r²SCAN at 500 eV (PAW, Γ point, dipole correction) then relaxed it for up to 12 steps, towards 0.12 eV/Å. Atoms tagged 0 stayed where the potentials put them, and those tagged 2 moved as one body. The undoped stacks' and crystalline oxides' values were calculated beforehand in the DFT code, with the same PAW files. A threshold shift is the vacuum step of a blank, which is the same stack with a layer of HfO₂, less this stack's.", "check_against_measurements": "This method missed its check: for six elements, differences between mean shifts were 0.32 V off, where 0.25 was allowed and predicting no change gives 0.44. That supports a large change's direction, and not its size. The other quantities are unchecked. No measured shift was compared for Ga. No measured shift was compared for Pa.", "limits": "There is no silicon channel, gate metal or fixed charge, and the layer was put at the interface by hand. The potentials have no explicit long-range electrostatics. PET-MAD's energies favour large dipoles more than r²SCAN's do, so it probably exaggerates differences between layers. The slab's free faces can set its gap. The melt's height is fixed by an assumed volume for each oxide, which the added thickness mostly repeats.", "note": "This is one small glass. Its step scatters from glass to glass by 0.6 to 1.2 V, depending on the layer, so only the mean of many is a prediction. A state's shares are as the DFT code divides it among the atoms, and another division would give other shares.", "zero_of_the_shifts": "The blank only adds HfO₂ to HfO₂, which should shift nothing, yet its vacuum step lies 0.26 ± 0.05 V from that of the stack with no layer, for an unknown cause. So the zero of these shifts is unsure by about that much, and those from the blank were mostly more negative than the measured ones. This layer's mean shift is negative from the blank and positive from the stack with no layer, so the calculation doesn't show which way it moves a threshold.", "threshold_shift_of_all_cells_V": {"mean": -0.136, "standard_error": 0.065, "cells": 128, "mean_from_the_stack_with_no_layer": 0.129}, "r2SCAN": {"vacuum_step_hafnia_less_silica_eV": -0.948, "slab_gap_eV": 2.375, "highest_filled_state_shares": {"Si": 0.01, "O": 0.9, "Hf": 0.03, "Pa": 0.05, "Ga": 0.0}, "lowest_empty_state_shares": {"Si": 0.0, "O": 0.1, "Hf": 0.0, "Pa": 0.9, "Ga": 0.0}, "threshold_shift_V": -0.678, "largest_force_left_eV_per_angstrom": 0.101, "dopants": {"Ga": {"effective_coordination_number": 4.2, "oxygen_bond_angstrom": 1.877, "share_of_its_oxygens_on_Si": 0.22, "share_of_its_oxygens_on_Hf": 0.33}, "Pa": {"effective_coordination_number": 5.29, "oxygen_bond_angstrom": 2.181, "share_of_its_oxygens_on_Si": 0.45, "share_of_its_oxygens_on_Hf": 0.38}}, "Si_O_Si_bridges": 40, "oxygens_on_one_Si": 16, "O_O_bonds": 0}, "structure_from_the_learned_potentials": {"cell_angstrom": [10.5, 10.5, 30.0], "elements": "Si Si O O Si O O Si O Si Si Si O O O O Si Si O O O O Si O O O O O Si O Si O O O O O Si O Si O Si O O O O O O O O O Si O Si Si Si Si O Si O O O O O Si Si O O O O O O Si O O O O O O Hf O O O O O Hf O O Hf O Hf O O Hf O O O Hf Hf O Hf Hf O O Hf O O O O Hf Hf O Hf Hf Hf O O O O Hf O O O O O O O Hf O Hf Hf O O Hf O O O O Hf Hf Hf O Hf O O O O O Pa O O O Ga Pa O O O O O O Ga Pa O O O O O Pa Pa O Pa", "tags": "10011110111001011101001010100101101010011100011111101000111000010011101011221221211222222111112112122221121222212121111222111111212221212121112211111111111111111111111111", "positions_angstrom": [[1.302, 5.917, 12.237], [10.06, 7.42, 6.542], [2.42, 7.739, 7.68], [3.622, 8.421, 10.155], [1.31, 0.307, 12.484], [0.53, 3.416, 9.605], [3.657, 3.692, 12.885], [6.4, 3.985, 7.088], [5.962, 9.394, 10.396], [0.379, 1.678, 14.764], [7.622, 2.535, 11.67], [7.18, 6.887, 6.236], [9.618, 8.591, 7.594], [2.494, 0.221, 13.619], [2.889, 2.609, 8.604], [0.515, 9.26, 9.835], [10.128, 3.898, 10.82], [7.56, 4.797, 9.794], [6.654, 5.325, 6.146], [2.915, 5.973, 11.967], [2.307, 5.9, 5.885], [6.117, 7.909, 5.505], [4.04, 4.812, 11.786], [0.992, 3.598, 7.078], [4.142, 4.296, 10.249], [8.722, 7.001, 5.676], [0.942, 6.117, 13.759], [6.251, 1.048, 8.652], [8.091, 9.01, 7.959], [4.5, 7.549, 16.697], [3.432, 8.661, 8.53], [0.63, 9.346, 12.434], [1.803, 0.667, 10.956], [0.709, 1.144, 8.526], [6.907, 3.62, 10.691], [4.889, 4.062, 7.658], [8.123, 7.981, 15.499], [2.571, 5.163, 8.359], [4.986, 8.916, 6.13], [5.023, 7.97, 12.365], [1.462, 0.035, 9.458], [8.963, 8.264, 11.472], [0.806, 8.001, 5.638], [0.138, 6.085, 7.303], [6.625, 2.439, 6.507], [2.393, 8.139, 14.791], [7.235, 1.047, 11.157], [0.671, 4.474, 11.874], [9.114, 5.016, 10.214], [6.875, 6.227, 10.095], [4.634, 9.086, 11.262], [2.778, 10.134, 8.523], [0.054, 8.472, 11.201], [1.266, 2.675, 8.413], [3.678, 4.028, 8.725], [6.469, 0.862, 7.027], [5.475, 5.033, 14.89], [4.134, 0.283, 13.675], [7.068, 2.791, 13.151], [7.447, 4.266, 8.288], [7.717, 10.283, 6.971], [4.834, 8.659, 7.736], [3.55, 8.438, 5.443], [6.866, 0.15, 9.895], [1.484, 5.181, 7.133], [7.299, 7.582, 7.721], [7.765, 2.715, 19.014], [8.109, 9.747, 9.38], [9.22, 2.717, 11.441], [5.354, 0.035, 6.103], [4.435, 10.469, 12.096], [2.321, 7.546, 6.066], [0.061, 9.652, 18.76], [7.754, 5.969, 18.977], [3.641, 4.375, 24.505], [6.086, 7.869, 24.553], [10.306, 7.945, 20.714], [6.406, 6.117, 22.741], [7.523, 0.87, 23.021], [7.8, 7.885, 20.794], [3.685, 6.114, 22.545], [5.015, 0.872, 20.658], [0.072, 6.268, 18.942], [8.94, 9.617, 22.544], [7.523, 4.368, 23.027], [8.894, 7.87, 24.502], [3.64, 0.87, 24.496], [2.274, 7.866, 23.023], [6.081, 0.865, 24.546], [3.816, 2.65, 20.417], [0.936, 4.896, 16.859], [1.635, 2.652, 15.037], [1.219, 7.93, 19.206], [8.463, 9.558, 15.53], [8.888, 0.872, 24.497], [2.656, 6.111, 18.739], [3.884, 6.063, 20.468], [10.188, 6.117, 24.13], [5.214, 5.846, 18.687], [2.274, 4.369, 23.027], [4.939, 9.615, 24.125], [6.405, 2.62, 22.739], [1.16, 9.618, 22.743], [0.872, 6.513, 15.678], [7.941, 9.742, 18.825], [6.085, 4.364, 24.557], [2.603, 9.526, 18.979], [8.933, 2.623, 22.545], [4.937, 6.116, 24.132], [2.271, 0.869, 23.025], [3.684, 2.625, 22.546], [9.18, 6.121, 20.41], [7.526, 7.867, 23.026], [9.209, 2.509, 20.384], [1.155, 6.117, 22.736], [2.489, 0.784, 17.234], [10.277, 4.197, 20.197], [2.524, 4.487, 20.848], [1.237, 4.521, 18.773], [8.892, 4.375, 24.503], [3.687, 9.615, 22.54], [1.154, 2.618, 22.735], [7.769, 0.849, 20.848], [5.066, 7.813, 20.48], [5.259, 2.67, 18.952], [5.07, 4.386, 20.816], [3.993, 9.624, 20.422], [4.548, 1.611, 14.454], [10.187, 9.617, 24.132], [6.506, 4.292, 19.402], [0.836, 7.865, 24.553], [0.83, 0.869, 24.554], [4.936, 2.618, 24.132], [2.532, 7.761, 20.868], [0.835, 4.365, 24.553], [7.829, 4.381, 20.962], [3.644, 7.868, 24.495], [9.207, 9.642, 20.435], [10.185, 2.618, 24.13], [1.352, 0.829, 19.152], [2.55, 0.851, 20.865], [6.471, 0.972, 19.156], [6.41, 9.616, 22.733], [8.934, 6.12, 22.544], [4.545, 9.544, 14.671], [10.19, 1.868, 18.399], [7.266, 7.673, 16.855], [3.593, 3.532, 15.048], [0.31, 1.369, 13.161], [1.372, 7.964, 17.091], [0.711, 7.012, 11.2], [3.881, 5.805, 17.29], [9.003, 0.609, 16.869], [7.069, 1.044, 17.164], [0.54, 0.21, 15.571], [9.456, 2.133, 15.376], [7.997, 5.559, 12.938], [2.244, 2.712, 19.072], [10.386, 0.857, 20.71], [6.592, 4.478, 13.54], [7.237, 7.149, 11.981], [5.327, 9.718, 18.752], [3.061, 5.805, 15.43], [5.462, 5.439, 12.293], [6.984, 7.704, 14.284], [9.47, 7.108, 15.479], [6.53, 7.871, 18.782], [4.602, 7.291, 14.619], [3.872, 3.956, 17.03], [2.474, 9.652, 16.182]]}, "structure_after_r2SCAN": {"cell_angstrom": [10.5, 10.5, 30.0], "elements": "Si Si O O Si O O Si O Si Si Si O O O O Si Si O O O O Si O O O O O Si O Si O O O O O Si O Si O Si O O O O O O O O O Si O Si Si Si Si O Si O O O O O Si Si O O O O O O Si O O O O O O Hf O O O O O Hf O O Hf O Hf O O Hf O O O Hf Hf O Hf Hf O O Hf O O O O Hf Hf O Hf Hf Hf O O O O Hf O O O O O O O Hf O Hf Hf O O Hf O O O O Hf Hf Hf O Hf O O O O O Pa O O O Ga Pa O O O O O O Ga Pa O O O O O Pa Pa O Pa", "tags": "10011110111001011101001010100101101010011100011111101000111000010011101011221221211222222111112112122221121222212121111222111111212221212121112211111111111111111111111111", "positions_angstrom": [[1.27, 5.904, 12.176], [10.06, 7.42, 6.542], [2.42, 7.739, 7.68], [3.608, 8.374, 10.137], [1.276, 0.168, 12.437], [0.474, 3.401, 9.572], [3.652, 3.543, 12.834], [6.4, 3.985, 7.088], [5.945, 9.385, 10.328], [0.313, 1.513, 14.714], [7.624, 2.485, 11.691], [7.18, 6.887, 6.236], [9.618, 8.591, 7.594], [2.449, 0.081, 13.585], [2.889, 2.609, 8.604], [0.515, 9.222, 9.75], [10.123, 3.865, 10.827], [7.543, 4.739, 9.812], [6.654, 5.325, 6.146], [2.927, 5.93, 12.178], [2.307, 5.9, 5.885], [6.117, 7.909, 5.505], [4.023, 4.741, 11.824], [0.992, 3.598, 7.078], [4.111, 4.343, 10.257], [8.722, 7.001, 5.676], [0.652, 6.234, 13.581], [6.251, 1.048, 8.652], [8.091, 9.01, 7.959], [4.278, 7.39, 16.481], [3.432, 8.661, 8.53], [0.647, 9.191, 12.337], [1.782, 0.609, 10.941], [0.709, 1.144, 8.526], [6.898, 3.538, 10.682], [4.889, 4.062, 7.658], [7.981, 7.784, 15.414], [2.571, 5.163, 8.359], [4.986, 8.916, 6.13], [5.064, 7.899, 12.272], [1.448, 0.015, 9.432], [9.016, 8.062, 11.334], [0.806, 8.001, 5.638], [0.138, 6.085, 7.303], [6.625, 2.439, 6.507], [2.362, 7.963, 14.629], [7.255, 0.995, 11.166], [0.744, 4.422, 11.821], [9.087, 4.985, 10.255], [6.817, 6.146, 10.139], [4.648, 9.032, 11.206], [2.778, 10.134, 8.523], [0.091, 8.351, 11.068], [1.266, 2.675, 8.413], [3.678, 4.028, 8.725], [6.469, 0.862, 7.027], [5.376, 4.847, 14.908], [4.092, 0.128, 13.646], [7.043, 2.709, 13.166], [7.447, 4.266, 8.288], [7.717, 10.283, 6.971], [4.834, 8.659, 7.736], [3.55, 8.438, 5.443], [6.871, 0.14, 9.881], [1.484, 5.181, 7.133], [7.299, 7.582, 7.721], [7.607, 2.558, 18.808], [8.125, 9.747, 9.381], [9.223, 2.697, 11.482], [5.354, 0.035, 6.103], [4.413, 10.387, 12.065], [2.321, 7.546, 6.066], [-0.073, 9.515, 18.57], [7.62, 5.823, 18.797], [3.478, 4.228, 24.31], [5.923, 7.722, 24.357], [10.138, 7.805, 20.521], [6.243, 5.97, 22.545], [7.36, 0.722, 22.825], [7.634, 7.751, 20.58], [3.522, 5.967, 22.349], [4.851, 0.736, 20.472], [-0.057, 6.108, 18.78], [8.777, 9.47, 22.348], [7.36, 4.221, 22.831], [8.731, 7.722, 24.306], [3.477, 0.723, 24.3], [2.112, 7.719, 22.827], [5.918, 0.718, 24.35], [3.673, 2.505, 20.228], [0.768, 4.72, 16.704], [1.554, 2.524, 14.93], [1.054, 7.779, 19.033], [8.439, 9.334, 15.402], [8.725, 0.724, 24.302], [2.506, 6.008, 18.561], [3.735, 5.927, 20.293], [10.025, 5.97, 23.934], [5.086, 5.745, 18.523], [2.112, 4.221, 22.831], [4.776, 9.468, 23.929], [6.242, 2.472, 22.543], [0.997, 9.471, 22.547], [0.697, 6.327, 15.552], [7.812, 9.631, 18.629], [5.922, 4.217, 24.361], [2.472, 9.333, 18.713], [8.77, 2.475, 22.349], [4.774, 5.969, 23.937], [2.108, 0.722, 22.83], [3.521, 2.478, 22.35], [9.038, 5.946, 20.225], [7.363, 7.72, 22.831], [9.052, 2.357, 20.189], [0.992, 5.97, 22.54], [2.494, 0.663, 17.079], [10.127, 4.044, 20.016], [2.366, 4.362, 20.635], [1.112, 4.37, 18.616], [8.729, 4.228, 24.307], [3.524, 9.468, 22.344], [0.991, 2.471, 22.54], [7.613, 0.709, 20.652], [4.9, 7.672, 20.318], [5.104, 2.524, 18.761], [4.921, 4.242, 20.61], [3.823, 9.475, 20.228], [4.498, 1.458, 14.421], [10.024, 9.47, 23.936], [6.365, 4.152, 19.204], [0.673, 7.718, 24.357], [0.668, 0.722, 24.358], [4.774, 2.471, 23.936], [2.368, 7.64, 20.676], [0.672, 4.218, 24.357], [7.676, 4.22, 20.761], [3.481, 7.721, 24.299], [9.07, 9.521, 20.25], [10.022, 2.471, 23.934], [1.211, 0.684, 18.955], [2.392, 0.658, 20.649], [6.3, 0.828, 18.967], [6.248, 9.469, 22.537], [8.771, 5.972, 22.348], [4.463, 9.358, 14.606], [10.028, 1.699, 18.24], [7.056, 7.561, 16.728], [3.52, 3.338, 15.001], [0.227, 1.176, 13.115], [1.209, 7.792, 16.894], [0.853, 6.932, 10.996], [3.743, 5.712, 17.149], [8.828, 0.448, 16.734], [6.895, 0.864, 16.955], [0.489, 0.08, 15.561], [9.368, 1.951, 15.289], [7.95, 5.42, 12.901], [2.076, 2.55, 18.92], [10.244, 0.712, 20.542], [6.565, 4.388, 13.591], [7.255, 7.059, 11.989], [5.191, 9.558, 18.61], [2.876, 5.567, 15.167], [5.416, 5.395, 12.379], [6.907, 7.516, 14.164], [9.261, 6.82, 15.467], [6.401, 7.737, 18.673], [4.331, 7.073, 14.393], [3.63, 3.881, 16.977], [2.412, 9.477, 16.131]]}, "run_times": ["melt and quench of 2 cells with the learned potential PET-MAD, 64 runs (170 atoms): 2,707 to 6,638 s each on 4 vCPUs (AMD EPYC, Intel Xeon).", "r²SCAN relaxation, 128 runs (170 atoms): 291 to 1,567 s each on 16 vCPUs (AMD EPYC, Intel Xeon).", "HSE06 single point, 4 runs (170 atoms): 476 to 1,054 s each on 16 vCPUs (AMD EPYC, Intel Xeon)."]}